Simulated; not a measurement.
{"formula": "Ba2Ga(OH)7", "space_group": "C2/c", "property": "relaxed structure and formation energy", "method": {"name": "r²SCAN", "program": "dft", "known_error": "On oxides and halides in our tests, it missed measured formation enthalpies by 0.07 eV per atom and volumes by 1% on average. Its competing phases and elements may have used any of our builds. Put on one zero, their energies agreed within 0.13 meV per atom in nine of ten, but about one magnetic run in fifty ended in another state."}, "notes": ["A learned potential took the relaxation's first steps, and DFT finished it. No distortion of lower symmetry was looked for, except any that an order of spins or orbitals brings, so the crystal may be unstable against one.", "The hull is built from a list of measured and predicted phases of these elements, in the same method. Most of those were relaxed by a learned potential and then loosely by DFT, which in a few left the potential's cell as it was.", "The formation energy leaves out zero-point energy, which matters with so much hydrogen.", "A label such as O1 counts that element's sites, in the structure's order.", "The formation energy is relative to bcc Ba, α-Ga, O₂ molecules and H₂ molecules.", "Our list of phases has no other structure of this formula, so none was compared.", "The gap in r²SCAN is typically 20 to 30% too narrow, by our tests."], "structure": {"cell": {"a": 11.696, "b": 6.213, "c": 10.36, "beta": 99.69}, "sites": [["Ba", "8f", 0.1222, 0.1939, 0.6341], ["Ga", "4c", 0.25, 0.25, 0], ["O", "4e", 0, 0.4893, 0.25], ["O", "8f", 0.1084, 0.0744, 0.9042], ["O", "8f", 0.1739, 0.4772, 0.4609], ["O", "8f", 0.1917, 0.2235, 0.1718], ["H", "4e", 0, 0.3344, 0.25], ["H", "8f", 0.1112, 0.5071, 0.8851], ["H", "8f", 0.1323, 0.3299, 0.1767], ["H", "8f", 0.1411, 0.0511, 0.3691]], "relaxed_in": "r²SCAN", "before_relaxation": {"source": "a guess, made by putting other elements into another crystal's structure, and relaxing or resizing it with learned potentials", "space_group": "C2/c", "cell": {"a": 11.695, "b": 6.333, "c": 10.363, "beta": 98.91}, "sites": [["Ba", "8f", 0.1222, 0.1907, 0.6346], ["Ga", "4c", 0.25, 0.25, 0], ["O", "4e", 0, 0.5058, 0.25], ["O", "8f", 0.1092, 0.0756, 0.9072], ["O", "8f", 0.1724, 0.4822, 0.4647], ["O", "8f", 0.1922, 0.2203, 0.1735], ["H", "4e", 0, 0.354, 0.25], ["H", "8f", 0.1101, 0.4986, 0.8904], ["H", "8f", 0.1348, 0.3293, 0.1759], ["H", "8f", 0.1436, 0.044, 0.3701]]}}, "values": {"formation_energy_eV_per_atom": -1.747, "energy_above_hull_meV_per_atom": 0, "cohesive_energy_eV_per_atom": 4.28, "band_gap_eV": 4.74, "gap_is_direct": true, "least_direct_gap_eV": 4.74, "density_g_per_cm3": 4.15, "volume_Å3_per_atom": 10.91, "magnetic_order": "none", "dimensions_of_bonding": 3, "is_polar": false, "nearest_neighbours_Å": {"O–H": 0.96, "Ga–O": 1.93, "Ba–O": 2.65}, "neighbours": {"Ba": "8 O at 2.65 to 2.93 Å", "Ga": "6 O (2 at 1.93, 2 at 2.02 and 2 at 2.09 Å) [GaO₆ octahedron, angles 87 to 93°]", "O1": "1 H at 0.96 Å and 2 Ba at 2.82 Å (Ba–O–Ba 91°)", "O2": "1 H at 0.97 Å, 1 Ga at 2.09 Å and 3 Ba (1 at 2.76, 1 at 2.89 and 1 at 2.93 Å)", "O3 and O4": "1 H at 0.97 to 0.98 Å, 1 Ga at 1.93 to 2.02 Å and 2 Ba at 2.65 to 2.93 Å", "H1": "1 O at 0.96 Å", "H2": "1 O at 0.98 Å, facing 1 O at 1.74 Å (O–H···O 174°)", "H3": "1 O at 0.97 Å, facing 1 O at 2.08 Å (O–H···O 158°)", "H4": "1 O at 0.97 Å, facing 1 O at 2.47 Å (O–H···O 146°)"}, "shortest_distances_of_other_pairs_Å": {"Ba–Ga": 3.53}, "lowest_mixture_of_other_formulas": [{"formula": "Ba(OH)2·H2O", "space_group": "Pmc2_1", "share_of_atoms": 0.588, "formation_energy_eV_per_atom": -1.62, "structure_is_from": "the Materials Project"}, {"formula": "BaGa2O4", "space_group": "Cmc2_1", "share_of_atoms": 0.206, "formation_energy_eV_per_atom": -2.454, "structure_is_by_analogy": true}, {"formula": "Ba(OH)2·3H2O", "space_group": "Pnma", "share_of_atoms": 0.206, "formation_energy_eV_per_atom": -1.385, "structure_is_from": "the Materials Project"}], "energy_above_that_mixture_meV_per_atom": -4}, "notes_on_the_results": {"notes": ["Through its 8 O, Ba shares faces with 1 Ba and 1 Ga, edges with 2 Ba and 1 Ga, and corners with 4 Ba and 2 Ga. Through its 6 O, Ga shares faces with 2 Ba, edges with 2 Ba, and corners with 4 Ba.", "The relaxed crystal is itself among the listed phases, one built by analogy with a form of TlBa₂O₇H₇.", "No moments survive from a start with parallel spins.", "The band gap is direct, at Γ."]}, "run_times": {"relaxation_and_ground_state": ["The learned potential PET-MAD, first guess at the structure, which DFT may not use (34 atoms): 13 s on 4 vCPUs (AMD EPYC).", "r²SCAN single point, 2 runs (34 atoms): 8 s (108 k-points) and 17 s (24 k-points, spin-polarised) on 16 vCPUs.", "r²SCAN relaxation (34 atoms, 24 k-points, 6 steps): 19 s on 16 vCPUs (Intel Xeon).", "r²SCAN single point with band energies, 2 runs (34 atoms, 24 k-points): 6 s (bands at 14 k-points) and 21 s (bands at 62 k-points) on 16 vCPUs (Intel Xeon).", "Together these used 20 vCPU-minutes."]}}